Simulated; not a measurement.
{"formula": "Ca2LaCu6", "space_group": "P6/mmm", "property": "orbital make-up of the electronic states", "method": {"name": "r²SCAN, with Löwdin's projections of the states", "program": "our DFT code", "known_error": "In our tests on 61 crystals, our DFT code and VASP agreed within 0.05 eV on a centre and 1 point on a share nine times in ten, but another choice of orbitals often changes a share by 10 to 60% of itself, and typically moves a centre by 0.1 eV, or by 0.3 for an early metal's d and 0.7 for a metal's p."}, "notes": ["Our DFT code projects the states on free atoms' orbitals, made orthogonal by Löwdin's method, and our own script averages over energy, so counts and shares are approximate.", "A shell's centre is the mean energy of the middle 80% of its filled states, over all its element's atoms, and its marks are the means around their 10% and 90% points. Its count includes its share of the bonds, so a formally empty shell has one too.", "Energies are from the Fermi level, and states are counted down to −12 eV, or −17 for La 5d. A shell may have gaps between its marks, so its centre is a mean and needn't be a level. Weight in a distant band can pull a mark far out, and the centre too.", "Densities of states are of both spins, and are converged to about 5%, except beside narrow peaks and in dips. Those at the Fermi level are averaged over about 0.1 eV, so beside a steep edge they take in its tail.", "The empty d shell of Ca is projected on for the shares, and not for the counts.", "The d shells of Ca and La are wide enough to take in part of the neighbours' states, so their weight in the filled states and at the Fermi level can be too high.", "The f shell of La is empty in the free atom, so its count is mixed in from other states, and its weight in the filled states and at the Fermi level depends much on the projection."], "caution": "Some of these results are doubtful; see the notes after them.", "values": {"filled_shells": {"La 5d": {"electrons_per_atom": 2.5, "centre_eV": -2.4, "lower_mark_eV": -4.7, "upper_mark_eV": -0.2}, "La 4f": {"electrons_per_atom": 0.2, "centre_eV": -2.01, "lower_mark_eV": -3.8, "upper_mark_eV": -0.2}, "Cu 3d": {"electrons_per_atom": 9.8, "centre_eV": -3.09, "lower_mark_eV": -3.8, "upper_mark_eV": -2.3}}, "states_at_the_fermi_level_per_eV_per_atom": 0.59, "mean_states_per_eV_per_atom_in_ranges_from_the_fermi_level": {"−1.5 to 0 eV": 0.38, "−0.3 to 0 eV": 0.49, "0 to 0.3 eV": 0.56, "0 to 1.5 eV": 0.7}, "shares_at_the_fermi_level_percent": {"La 5d": 25, "Ca 3d": 15, "Cu 3d": 10, "La 4f": 2, "the rest": 48}, "states_at_the_fermi_level_per_eV_per_atom_of_its_element": {"Ca 3d": 0.41, "La 5d": 1.31, "La 4f": 0.13, "Cu 3d": 0.088}}, "structure": {"cell": {"a": 7.253, "c": 3.936}, "sites": [["Ca", "2c", "1/3", "2/3", 0], ["La", "1a", 0, 0, 0], ["Cu", "6k", 0.3343, 0, 0.5]], "relaxed_in": "r²SCAN", "starting_structure": "a calculated one from the Alexandria database"}, "ground_state": {"method": "r²SCAN", "program": "our DFT code", "energy_above_hull_meV_per_atom": 30, "magnetic_order": "none"}, "notes_on_the_results": {"notes": ["Within 1.5 eV of the Fermi level the density of states, per eV and atom and averaged over about 0.1 eV, is highest (0.95) at +1.15 eV. Within 1.5 eV of the Fermi level it is lowest (0.26) at −0.55 eV.", "The rest of the states lies in shells that aren't named, such as most elements' outer s, or in no orbital, as between the atoms. At the Fermi level it is so large that the named shells are a poor description. Most metals' empty p shells aren't projected on, so their neighbours' counts and shares take in part of that weight."]}, "run_times": {"this_property": ["Our DFT code, r²SCAN single point with density of states, 2 runs (9 atoms, 324 k-points, 2,057-point k-mesh for the density of states): 15 to 16 s each on 16 vCPUs (AMD EPYC).", "Of these, the runs added for the analysis of the shells (methods run: r²SCAN) used 4.3 vCPU-minutes.", "Of these, the runs added for the analysis of the Fermi level (methods run: r²SCAN) used 4.0 vCPU-minutes.", "A calculation may also rest on runs that weren't added for it."]}}